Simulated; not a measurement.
{"formula": "BaSnF4", "space_group": "Cmcm", "property": "spin–orbit splittings at the band edges", "method": {"name": "r²SCAN with spin–orbit coupling", "program": "dft", "known_error": "In our tests on 11 semiconductors with no atom heavier than tellurium, r²SCAN's split-off energies were typically 5% under the measured ones (in Carrier and Wei, arXiv:cond-mat/0403409), while its gaps are usually too narrow, and its spin splittings have had only one test against measurement (Sakano et al., arXiv:1205.3005)."}, "notes": ["The bands, and so the gap, were made self-consistent with spin–orbit coupling, with no atom moved.", "The crystal has an inversion, which with time reversal keeps every level twofold, so no band's spins are split.", "Coordinates of k are in the reciprocal axes of the conventional cell.", "The remaining notes are on the crystal's structure and ground state.", "The gap of a halide in r²SCAN is typically 25 to 35% too narrow, by our tests."], "caution": "The crystal's structure or ground state is in some doubt; see the notes after the results.", "values": {"r²SCAN_gap_without_the_coupling_eV": 3.6, "r²SCAN_gap_with_the_coupling_eV": 3.59, "valence_top_at": "near k = (0.52, 0.02, 0)", "conduction_bottom_at": "zone-boundary point k = (0, 1, 0)", "valence_spin_splitting_meV": 0, "valence_spin_splitting_coefficient_α_eV_Å": 0, "conduction_spin_splitting_meV": 0, "conduction_spin_splitting_coefficient_α_eV_Å": 0}, "structure": {"cell": {"a": 4.278, "b": 14.616, "c": 7.99}, "sites": [["Ba", "4c", 0, 0.2075, 0.25], ["Sn", "4c", 0, 0.9316, 0.25], ["F", "4c", 0, 0.3901, 0.25], ["F", "4c", 0, 0.6204, 0.25], ["F", "8f", 0, 0.1772, 0.5821]], "relaxed_in": "r²SCAN", "starting_structure": "a calculated one from the Alexandria database"}, "ground_state": {"method": "r²SCAN", "program": "dft", "energy_above_hull_meV_per_atom": 93, "magnetic_order": "none"}, "notes_on_the_results": {"notes": ["Without the coupling, neither edge is a threefold level that lies clear of the other bands, so no split-off energy is given.", "The remaining notes are on the crystal's structure and ground state.", "The crystal's relaxation began in space group P2_1/m with 12 atoms in the primitive cell, and ended within 0.03 Å of the higher symmetry of space group Cmcm.", "The crystal lies 93 meV per atom above another structure of this formula, one from the Materials Project in space group P4/nmm."]}, "run_times": {"this_property": ["r²SCAN+SOC single point with band energies (12 atoms, 45 k-points, with a search for the band edges over many further k-points): 29 s on 16 vCPUs (Intel Xeon)."]}}